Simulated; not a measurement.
{"material": "amorphous Nd₀.₇Ti₀.₃O₁.₆₅ on GaN", "family": "amorphous insulators on GaN and silicon carbide", "design": {"channel": "GaN", "host": "Nd", "guest": "Ti", "share": 0.3, "nitrogen": 0}, "what": "one periodic stack of amorphous Nd₀.₇Ti₀.₃O₁.₆₅ and GaN(0001), with two interfaces", "formula": "Ga120Nd28Ti12H18N120O75", "method": "Quenched from the melt with the learned potential PET-MAD, and partly relaxed in r²SCAN (our DFT code) with the channel's inner planes held. The barriers use this stack's line-up, HSE06 edges for the channel, and dielectric-dependent PBE0 edges for the vibrating glass. The channel is two mirrored halves, whose backs are capped with hydrogen and face each other across a gap.", "check_against_measurements": {"summary": "Barriers for holes were compared with 18 photoemission values from three groups, mostly of simple oxides on GaN. A change of insulator within one group's values was 0.63 eV off, against 1.03 eV for predicting no change, but among the metal oxides alone it was hardly better than predicting no change. Barriers for electrons failed the same check (1.6 eV off, no better than no change), and oxynitrides, the interface's own dipole and the other properties are unchecked.", "properties": {"barrier for holes": {"bar": "missed, with an error in a change of 0.63 eV, where 0.5 was allowed and predicting no change gives 1.03", "least_change_taken_as_resolved": "0.65 eV"}}, "failed": {"barrier for electrons": "an error in a change of 1.63 eV, against a bar of 0.50 and 1.60 for predicting no change"}}, "known_limit": "Against 12 measured cases on GaN and SiC, ten of this method's conduction edges were within about 0.8 eV, as often high as low. MgO's was about 3 eV too low, and that of an oxide of Al and Ti 1.5 eV too high. So a change in the barrier for electrons between insulators was no better than predicting none. Where our DFT code holds a lanthanide's 4f shell in the core, it uses pslibrary's PAW files with an added f projector. That projector was set by agreement with VASP, so a repeat in VASP isn't wholly independent.", "caveats": ["The learned potential treated Nd as La. DFT has Nd with its 4f shell in the core, so the edges leave out any 4f levels.", "By our own rule, a cell is partly crystallised if its cations' strongest Bragg peak is over half a perfect crystal's. Glassy ones have 0.15 to 0.4 of it, and some lie between.", "The hybrid's gaps of these glasses can miss those of real films by about 2 eV either way. Silica's is 9.9 eV against a measured 8.9 (Afanas'ev and Stesmans, 2000), and MgO's barriers on GaN are 2.3 eV for holes and 0.1 for electrons, against a measured 1.2 and 2.8 (Supardan and colleagues, 2019)."], "quench_ps": 13.8, "partly_crystallised": false, "strongest_bragg_peak_of_the_cations": 0.338, "barriers_ev": {"electrons": 1.269, "holes": 0.868}, "r2scan_gap_at_one_k_point_ev": 2.28, "largest_force_left_ev_angstrom": 0.307, "structure_from_learned_potential": {"lattice_angstrom": [[9.567, 5.524, 0.0], [-9.567, 5.524, 0.0], [0.0, 0.0, 47.309]], "sites_fractional": [["Ga", 0.0004, 0.5048, 0.5895], ["Ga", 0.1705, 0.8358, 0.5922], ["Ga", 0.9955, 0.9937, 0.5897], ["Ga", 0.1666, 0.3363, 0.5931], ["Ga", 0.3355, 0.668, 0.5931], ["Ga", 0.3331, 0.1652, 0.5943], ["Ga", 0.5057, 0.4981, 0.5948], ["Ga", 0.6686, 0.8344, 0.5948], ["Ga", 0.5047, 0.0021, 0.5952], ["Ga", 0.6667, 0.3287, 0.5924], ["Ga", 0.8356, 0.667, 0.5934], ["Ga", 0.8393, 0.1708, 0.5922], ["N", 0.1707, 0.6688, 0.5788], ["N", 0.3381, 0.0016, 0.5801], ["N", 0.1648, 0.167, 0.5804], ["N", 0.3372, 0.5007, 0.5809], ["N", 0.5025, 0.8338, 0.581], ["N", 0.4989, 0.3303, 0.5799], ["N", 0.6688, 0.6685, 0.5805], ["N", 0.8307, 0.0002, 0.5791], ["N", 0.6698, 0.1636, 0.5792], ["N", 0.8318, 0.5009, 0.5791], ["N", 0.0022, 0.8296, 0.5786], ["N", 0.0031, 0.3381, 0.5787], ["Ga", 0.168, 0.6675, 0.5376], ["Ga", 0.3348, 0.0008, 0.5386], ["Ga", 0.1673, 0.1673, 0.5384], ["Ga", 0.3344, 0.5003, 0.5388], ["Ga", 0.5009, 0.834, 0.5389], ["Ga", 0.4996, 0.3329, 0.5386], ["Ga", 0.6667, 0.667, 0.5388], ["Ga", 0.8319, 0.9996, 0.5378], ["Ga", 0.6666, 0.1658, 0.5382], ["Ga", 0.8323, 0.5002, 0.5378], ["Ga", 0.0001, 0.8318, 0.5375], ["Ga", 0.0004, 0.3334, 0.5375], ["N", 0.0, 0.5, 0.5246], ["N", 0.1667, 0.8333, 0.5246], ["N", 0.0, 0.0, 0.5246], ["N", 0.1667, 0.3333, 0.5246], ["N", 0.3333, 0.6667, 0.5246], ["N", 0.3333, 0.1667, 0.5246], ["N", 0.5, 0.5, 0.5246], ["N", 0.6667, 0.8333, 0.5246], ["N", 0.5, 0.0, 0.5246], ["N", 0.6667, 0.3333, 0.5246], ["N", 0.8333, 0.6667, 0.5246], ["N", 0.8333, 0.1667, 0.5246], ["Ga", 0.0, 0.5, 0.4833], ["Ga", 0.1667, 0.8333, 0.4833], ["Ga", 0.0, 0.0, 0.4833], ["Ga", 0.1667, 0.3333, 0.4833], ["Ga", 0.3333, 0.6667, 0.4833], ["Ga", 0.3333, 0.1667, 0.4833], ["Ga", 0.5, 0.5, 0.4833], ["Ga", 0.6667, 0.8333, 0.4833], ["Ga", 0.5, 0.0, 0.4833], ["Ga", 0.6667, 0.3333, 0.4833], ["Ga", 0.8333, 0.6667, 0.4833], ["Ga", 0.8333, 0.1667, 0.4833], ["N", 0.1667, 0.6667, 0.4697], ["N", 0.3333, 1.0, 0.4697], ["N", 0.1667, 0.1667, 0.4697], ["N", 0.3333, 0.5, 0.4697], ["N", 0.5, 0.8333, 0.4697], ["N", 0.5, 0.3333, 0.4697], ["N", 0.6667, 0.6667, 0.4697], ["N", 0.8333, 1.0, 0.4697], ["N", 0.6667, 0.1667, 0.4697], ["N", 0.8333, 0.5, 0.4697], ["N", 0.0, 0.8333, 0.4697], ["N", 1.0, 0.3333, 0.4697], ["Ga", 0.1667, 0.6667, 0.4284], ["Ga", 0.3333, 1.0, 0.4284], ["Ga", 0.1667, 0.1667, 0.4284], ["Ga", 0.3333, 0.5, 0.4284], ["Ga", 0.5, 0.8333, 0.4284], ["Ga", 0.5, 0.3333, 0.4284], ["Ga", 0.6667, 0.6667, 0.4284], ["Ga", 0.8333, 1.0, 0.4284], ["Ga", 0.6667, 0.1667, 0.4284], ["Ga", 0.8333, 0.5, 0.4284], ["Ga", 0.0, 0.8333, 0.4284], ["Ga", 1.0, 0.3333, 0.4284], ["N", 0.0, 0.5, 0.4148], ["N", 0.1667, 0.8333, 0.4148], ["N", 0.0, 0.0, 0.4148], ["N", 0.1667, 0.3333, 0.4148], ["N", 0.3333, 0.6667, 0.4148], ["N", 0.3333, 0.1667, 0.4148], ["N", 0.5, 0.5, 0.4148], ["N", 0.6667, 0.8333, 0.4148], ["N", 0.5, 0.0, 0.4148], ["N", 0.6667, 0.3333, 0.4148], ["N", 0.8333, 0.6667, 0.4148], ["N", 0.8333, 0.1667, 0.4148], ["Ga", 0.0, 0.5, 0.3735], ["Ga", 0.1667, 0.8333, 0.3735], ["Ga", 0.0, 0.0, 0.3735], ["Ga", 0.1667, 0.3333, 0.3735], ["Ga", 0.3333, 0.6667, 0.3735], ["Ga", 0.3333, 0.1667, 0.3735], ["Ga", 0.5, 0.5, 0.3735], ["Ga", 0.6667, 0.8333, 0.3735], ["Ga", 0.5, 0.0, 0.3735], ["Ga", 0.6667, 0.3333, 0.3735], ["Ga", 0.8333, 0.6667, 0.3735], ["Ga", 0.8333, 0.1667, 0.3735], ["N", 0.1667, 0.6667, 0.3599], ["N", 0.3333, 1.0, 0.3599], ["N", 0.1667, 0.1667, 0.3599], ["N", 0.3333, 0.5, 0.3599], ["N", 0.5, 0.8333, 0.3599], ["N", 0.5, 0.3333, 0.3599], ["N", 0.6667, 0.6667, 0.3599], ["N", 0.8333, 1.0, 0.3599], ["N", 0.6667, 0.1667, 0.3599], ["N", 0.8333, 0.5, 0.3599], ["N", 0.0, 0.8333, 0.3599], ["N", 1.0, 0.3333, 0.3599], ["H", 0.3333, 1.0, 0.3384], ["H", 0.1667, 0.1667, 0.3384], ["H", 0.3333, 0.5, 0.3384], ["H", 0.5, 0.8333, 0.3384], ["H", 0.6667, 0.6667, 0.3384], ["H", 0.6667, 0.1667, 0.3384], ["H", 0.8333, 0.5, 0.3384], ["H", 0.0, 0.8333, 0.3384], ["H", 1.0, 0.3333, 0.3384], ["Ga", 0.9967, 0.5, 0.9992], ["Ga", 0.172, 0.8307, 0.0023], ["Ga", 0.0003, 0.0063, 0.998], ["Ga", 0.1621, 0.3428, 0.9999], ["Ga", 0.3327, 0.6652, 0.0099], ["Ga", 0.3326, 0.1653, 0.9972], ["Ga", 0.5, 0.5005, 0.9981], ["Ga", 0.6681, 0.8347, 0.9978], ["Ga", 0.5011, 0.0027, 0.0001], ["Ga", 0.6693, 0.3368, 0.0009], ["Ga", 0.8345, 0.6674, 0.9982], ["Ga", 0.8345, 0.174, 0.9992], ["N", 0.1632, 0.6607, 0.0155], ["N", 0.3347, 0.0031, 0.0137], ["N", 0.1684, 0.1741, 0.0114], ["N", 0.3354, 0.4991, 0.0145], ["N", 0.5014, 0.8341, 0.0136], ["N", 0.4982, 0.3331, 0.0121], ["N", 0.6673, 0.6675, 0.0119], ["N", 0.8323, 0.0028, 0.0123], ["N", 0.6664, 0.1686, 0.0136], ["N", 0.8344, 0.5043, 0.0138], ["N", 0.0021, 0.8365, 0.0117], ["N", 0.9979, 0.3374, 0.0144], ["Ga", 0.1636, 0.6653, 0.0567], ["Ga", 0.3342, 0.0017, 0.0549], ["Ga", 0.1671, 0.1672, 0.0538], ["Ga", 0.3338, 0.497, 0.0561], ["Ga", 0.5033, 0.8362, 0.0558], ["Ga", 0.4994, 0.3328, 0.0541], ["Ga", 0.667, 0.6667, 0.0539], ["Ga", 0.8337, 0.0008, 0.054], ["Ga", 0.6675, 0.1674, 0.0548], ["Ga", 0.8336, 0.5009, 0.0549], ["Ga", 0.9993, 0.8338, 0.0541], ["Ga", 0.9995, 0.3338, 0.0551], ["N", 0.0, 0.5, 0.0684], ["N", 0.1667, 0.8333, 0.0684], ["N", 0.0, 0.0, 0.0684], ["N", 0.1667, 0.3333, 0.0684], ["N", 0.3333, 0.6667, 0.0684], ["N", 0.3333, 0.1667, 0.0684], ["N", 0.5, 0.5, 0.0684], ["N", 0.6667, 0.8333, 0.0684], ["N", 0.5, 0.0, 0.0684], ["N", 0.6667, 0.3333, 0.0684], ["N", 0.8333, 0.6667, 0.0684], ["N", 0.8333, 0.1667, 0.0684], ["Ga", 0.0, 0.5, 0.1098], ["Ga", 0.1667, 0.8333, 0.1098], ["Ga", 0.0, 0.0, 0.1098], ["Ga", 0.1667, 0.3333, 0.1098], ["Ga", 0.3333, 0.6667, 0.1098], ["Ga", 0.3333, 0.1667, 0.1098], ["Ga", 0.5, 0.5, 0.1098], ["Ga", 0.6667, 0.8333, 0.1098], ["Ga", 0.5, 0.0, 0.1098], ["Ga", 0.6667, 0.3333, 0.1098], ["Ga", 0.8333, 0.6667, 0.1098], ["Ga", 0.8333, 0.1667, 0.1098], ["N", 0.1667, 0.6667, 0.1233], ["N", 0.3333, 1.0, 0.1233], ["N", 0.1667, 0.1667, 0.1233], ["N", 0.3333, 0.5, 0.1233], ["N", 0.5, 0.8333, 0.1233], ["N", 0.5, 0.3333, 0.1233], ["N", 0.6667, 0.6667, 0.1233], ["N", 0.8333, 1.0, 0.1233], ["N", 0.6667, 0.1667, 0.1233], ["N", 0.8333, 0.5, 0.1233], ["N", 0.0, 0.8333, 0.1233], ["N", 1.0, 0.3333, 0.1233], ["Ga", 0.1667, 0.6667, 0.1647], ["Ga", 0.3333, 1.0, 0.1647], ["Ga", 0.1667, 0.1667, 0.1647], ["Ga", 0.3333, 0.5, 0.1647], ["Ga", 0.5, 0.8333, 0.1647], ["Ga", 0.5, 0.3333, 0.1647], ["Ga", 0.6667, 0.6667, 0.1647], ["Ga", 0.8333, 1.0, 0.1647], ["Ga", 0.6667, 0.1667, 0.1647], ["Ga", 0.8333, 0.5, 0.1647], ["Ga", 0.0, 0.8333, 0.1647], ["Ga", 1.0, 0.3333, 0.1647], ["N", 0.0, 0.5, 0.1782], ["N", 0.1667, 0.8333, 0.1782], ["N", 0.0, 0.0, 0.1782], ["N", 0.1667, 0.3333, 0.1782], ["N", 0.3333, 0.6667, 0.1782], ["N", 0.3333, 0.1667, 0.1782], ["N", 0.5, 0.5, 0.1782], ["N", 0.6667, 0.8333, 0.1782], ["N", 0.5, 0.0, 0.1782], ["N", 0.6667, 0.3333, 0.1782], ["N", 0.8333, 0.6667, 0.1782], ["N", 0.8333, 0.1667, 0.1782], ["Ga", 0.0, 0.5, 0.2196], ["Ga", 0.1667, 0.8333, 0.2196], ["Ga", 0.0, 0.0, 0.2196], ["Ga", 0.1667, 0.3333, 0.2196], ["Ga", 0.3333, 0.6667, 0.2196], ["Ga", 0.3333, 0.1667, 0.2196], ["Ga", 0.5, 0.5, 0.2196], ["Ga", 0.6667, 0.8333, 0.2196], ["Ga", 0.5, 0.0, 0.2196], ["Ga", 0.6667, 0.3333, 0.2196], ["Ga", 0.8333, 0.6667, 0.2196], ["Ga", 0.8333, 0.1667, 0.2196], ["N", 0.1667, 0.6667, 0.2331], ["N", 0.3333, 1.0, 0.2331], ["N", 0.1667, 0.1667, 0.2331], ["N", 0.3333, 0.5, 0.2331], ["N", 0.5, 0.8333, 0.2331], ["N", 0.5, 0.3333, 0.2331], ["N", 0.6667, 0.6667, 0.2331], ["N", 0.8333, 1.0, 0.2331], ["N", 0.6667, 0.1667, 0.2331], ["N", 0.8333, 0.5, 0.2331], ["N", 0.0, 0.8333, 0.2331], ["N", 1.0, 0.3333, 0.2331], ["H", 0.3333, 1.0, 0.2547], ["H", 0.1667, 0.1667, 0.2547], ["H", 0.3333, 0.5, 0.2547], ["H", 0.5, 0.8333, 0.2547], ["H", 0.6667, 0.6667, 0.2547], ["H", 0.6667, 0.1667, 0.2547], ["H", 0.8333, 0.5, 0.2547], ["H", 0.0, 0.8333, 0.2547], ["H", 1.0, 0.3333, 0.2547], ["O", 0.3937, 0.8562, 0.7509], ["O", 0.8497, 0.0584, 0.7708], ["O", 0.3206, 0.6666, 0.6333], ["Ti", 0.1772, 0.6778, 0.6504], ["Nd", 0.3557, 0.6149, 0.8677], ["Ti", 0.9405, 0.8152, 0.8769], ["O", 0.5336, 0.5213, 0.7355], ["O", 0.7671, 0.794, 0.8765], ["Nd", 0.7137, 0.3297, 0.7992], ["O", 0.0092, 0.5221, 0.6303], ["O", 0.8403, 0.0348, 0.8474], ["O", 0.089, 0.2033, 0.8134], ["Nd", 0.3044, 0.1707, 0.7997], ["Nd", 0.5161, 0.5652, 0.7885], ["O", 0.8488, 0.1581, 0.7128], ["O", 0.0499, 0.3991, 0.7404], ["O", 0.5501, 0.0263, 0.6966], ["Nd", 0.5356, 0.3797, 0.8625], ["O", 0.438, 0.1259, 0.7589], ["O", 0.8559, 0.2081, 0.9611], ["O", 0.3125, 0.9245, 0.9124], ["O", 0.8499, 0.2267, 0.8113], ["O", 0.7076, 0.6799, 0.6855], ["O", 0.1373, 0.5014, 0.6745], ["Nd", 0.1213, 0.2225, 0.8664], ["O", 0.216, 0.2729, 0.6957], ["O", 0.271, 0.762, 0.8478], ["Nd", 0.1038, 0.8937, 0.9381], ["Nd", 0.4072, 0.2728, 0.7256], ["Nd", 0.9936, 0.7841, 0.7129], ["O", 0.8852, 0.1953, 0.6314], ["O", 0.9612, 0.9515, 0.6276], ["O", 0.2533, 0.2741, 0.7617], ["Ti", 0.8112, 0.4898, 0.9381], ["O", 0.1664, 0.4029, 0.9623], ["O", 0.502, 0.1712, 0.8807], ["Nd", 0.6421, 0.6594, 0.9271], ["Nd", 0.6954, 0.447, 0.6636], ["Nd", 0.1195, 0.1312, 0.6558], ["O", 0.3264, 0.5978, 0.7976], ["O", 0.6641, 0.8322, 0.9589], ["O", 0.8352, 0.6545, 0.958], ["Nd", 0.8276, 0.0462, 0.9321], ["Ti", 0.2888, 0.9419, 0.7521], ["Nd", 0.9834, 0.538, 0.8676], ["O", 0.8885, 0.9017, 0.8082], ["O", 0.524, 0.3724, 0.8083], ["O", 0.9341, 0.54, 0.7106], ["O", 0.0048, 0.0137, 0.9588], ["O", 0.8518, 0.3253, 0.676], ["O", 0.5149, 0.492, 0.6335], ["O", 0.1986, 0.8018, 0.9653], ["Ti", 0.6852, 0.8171, 0.8395], ["Ti", 0.9924, 0.3736, 0.6507], ["O", 0.8828, 0.4051, 0.9118], ["O", 0.5585, 0.8595, 0.8507], ["Nd", 0.7099, 0.0559, 0.6642], ["O", 0.7623, 0.6738, 0.7757], ["O", 0.9632, 0.9118, 0.75], ["O", 0.2334, 0.9293, 0.7911], ["O", 0.0009, 0.7589, 0.8471], ["Ti", 0.5938, 0.6768, 0.715], ["Ti", 0.8886, 0.3586, 0.7198], ["O", 0.5314, 0.0875, 0.8209], ["Nd", 0.3577, 0.4964, 0.6622], ["Ti", 0.0393, 0.4135, 0.9326], ["Ti", 0.8232, 0.8137, 0.6513], ["Nd", 0.5406, 0.1592, 0.9296], ["O", 0.6311, 0.8205, 0.7992], ["O", 0.6655, 0.069, 0.9061], ["O", 0.5094, 0.9906, 0.9618], ["O", 0.4733, 0.6964, 0.9082], ["Nd", 0.2838, 0.3213, 0.9353], ["Ti", 0.8013, 0.8582, 0.771], ["O", 0.1166, 0.433, 0.8506], ["O", 0.9557, 0.5266, 0.804], ["O", 0.1776, 0.8205, 0.6313], ["O", 0.0819, 0.9886, 0.8889], ["Nd", 0.096, 0.4281, 0.8], ["O", 0.1548, 0.3443, 0.6333], ["O", 0.6667, 0.4617, 0.913], ["O", 0.301, 0.1382, 0.6327], ["O", 0.6877, 0.8442, 0.6356], ["O", 0.9413, 0.929, 0.6809], ["O", 0.6812, 0.3156, 0.6298], ["O", 0.3425, 0.3916, 0.8869], ["O", 0.6709, 0.828, 0.7388], ["Nd", 0.9946, 0.7467, 0.7955], ["O", 0.1176, 0.753, 0.7484], ["O", 0.7489, 0.2972, 0.7453], ["O", 0.1661, 0.5567, 0.9113], ["O", 0.3274, 0.1528, 0.9573], ["O", 0.8323, 0.6703, 0.6337], ["Nd", 0.4192, 0.8493, 0.808], ["O", 0.9467, 0.7014, 0.9035], ["Ti", 0.9024, 0.0904, 0.8105], ["Nd", 0.3689, 0.7797, 0.9384], ["Nd", 0.2152, 0.6316, 0.7227], ["O", 0.2077, 0.7695, 0.6843], ["O", 0.2957, 0.1799, 0.8477], ["Nd", 0.0445, 0.1639, 0.735], ["O", 0.4928, 0.2687, 0.6828], ["O", 0.5199, 0.0054, 0.6342], ["O", 0.2349, 0.0024, 0.7189], ["O", 0.4759, 0.4976, 0.9593], ["O", 0.0454, 0.2592, 0.9132], ["O", 0.9822, 0.507, 0.96], ["O", 0.4329, 0.6582, 0.7008], ["Nd", 0.3787, 0.0291, 0.6674], ["Nd", 0.294, 0.9755, 0.8665], ["O", 0.7524, 0.3828, 0.8495], ["Nd", 0.6874, 0.1334, 0.8598], ["Nd", 0.6384, 0.0429, 0.7409], ["O", 0.5677, 0.6227, 0.8402], ["O", 0.6884, 0.3526, 0.9616]]}, "structure_after_r2scan": {"lattice_angstrom": [[9.567, 5.524, 0.0], [-9.567, 5.524, 0.0], [0.0, 0.0, 47.309]], "sites_fractional": [["Ga", 0.9997, 0.5045, 0.5902], ["Ga", 0.1708, 0.8347, 0.5929], ["Ga", 0.994, 0.9917, 0.59], ["Ga", 0.1655, 0.3352, 0.5939], ["Ga", 0.3354, 0.6664, 0.5941], ["Ga", 0.3314, 0.1626, 0.5957], ["Ga", 0.5035, 0.4963, 0.5962], ["Ga", 0.6684, 0.8352, 0.596], ["Ga", 0.5034, 0.0025, 0.5961], ["Ga", 0.6677, 0.3293, 0.5927], ["Ga", 0.8344, 0.6657, 0.5943], ["Ga", 0.8383, 0.17, 0.5931], ["N", 0.1711, 0.6679, 0.5791], ["N", 0.3373, 0.001, 0.5804], ["N", 0.164, 0.1656, 0.5808], ["N", 0.3364, 0.4995, 0.5813], ["N", 0.5019, 0.8335, 0.5818], ["N", 0.4978, 0.329, 0.5806], ["N", 0.6675, 0.668, 0.5815], ["N", 0.8298, 0.9997, 0.5794], ["N", 0.6691, 0.1628, 0.5796], ["N", 0.8326, 0.502, 0.5789], ["N", 0.0018, 0.8278, 0.579], ["N", 0.002, 0.3373, 0.5792], ["Ga", 0.1681, 0.6675, 0.538], ["Ga", 0.3348, 0.0009, 0.539], ["Ga", 0.1674, 0.1672, 0.5388], ["Ga", 0.3344, 0.5002, 0.5392], ["Ga", 0.5008, 0.8341, 0.5395], ["Ga", 0.4992, 0.3327, 0.5391], ["Ga", 0.6665, 0.667, 0.5394], ["Ga", 0.8315, 0.9997, 0.5382], ["Ga", 0.6665, 0.1655, 0.5386], ["Ga", 0.8326, 0.5006, 0.5379], ["Ga", 0.0001, 0.8314, 0.5379], ["Ga", 0.0003, 0.3333, 0.5379], ["N", 0.0, 0.5, 0.5246], ["N", 0.1667, 0.8333, 0.5246], ["N", 0.0, 0.0, 0.5246], ["N", 0.1667, 0.3333, 0.5246], ["N", 0.3333, 0.6667, 0.5246], ["N", 0.3333, 0.1667, 0.5246], ["N", 0.5, 0.5, 0.5246], ["N", 0.6667, 0.8333, 0.5246], ["N", 0.5, 0.0, 0.5246], ["N", 0.6667, 0.3333, 0.5246], ["N", 0.8333, 0.6667, 0.5246], ["N", 0.8333, 0.1667, 0.5246], ["Ga", 0.0, 0.5, 0.4833], ["Ga", 0.1667, 0.8333, 0.4833], ["Ga", 0.0, 0.0, 0.4833], ["Ga", 0.1667, 0.3333, 0.4833], ["Ga", 0.3333, 0.6667, 0.4833], ["Ga", 0.3333, 0.1667, 0.4833], ["Ga", 0.5, 0.5, 0.4833], ["Ga", 0.6667, 0.8333, 0.4833], ["Ga", 0.5, 0.0, 0.4833], ["Ga", 0.6667, 0.3333, 0.4833], ["Ga", 0.8333, 0.6667, 0.4833], ["Ga", 0.8333, 0.1667, 0.4833], ["N", 0.1667, 0.6667, 0.4697], ["N", 0.3333, 1.0, 0.4697], ["N", 0.1667, 0.1667, 0.4697], ["N", 0.3333, 0.5, 0.4697], ["N", 0.5, 0.8333, 0.4697], ["N", 0.5, 0.3333, 0.4697], ["N", 0.6667, 0.6667, 0.4697], ["N", 0.8333, 1.0, 0.4697], ["N", 0.6667, 0.1667, 0.4697], ["N", 0.8333, 0.5, 0.4697], ["N", 0.0, 0.8333, 0.4697], ["N", 1.0, 0.3333, 0.4697], ["Ga", 0.1667, 0.6667, 0.4284], ["Ga", 0.3333, 1.0, 0.4284], ["Ga", 0.1667, 0.1667, 0.4284], ["Ga", 0.3333, 0.5, 0.4284], ["Ga", 0.5, 0.8333, 0.4284], ["Ga", 0.5, 0.3333, 0.4284], ["Ga", 0.6667, 0.6667, 0.4284], ["Ga", 0.8333, 1.0, 0.4284], ["Ga", 0.6667, 0.1667, 0.4284], ["Ga", 0.8333, 0.5, 0.4284], ["Ga", 0.0, 0.8333, 0.4284], ["Ga", 1.0, 0.3333, 0.4284], ["N", 0.0, 0.5, 0.4148], ["N", 0.1667, 0.8333, 0.4148], ["N", 0.0, 0.0, 0.4148], ["N", 0.1667, 0.3333, 0.4148], ["N", 0.3333, 0.6667, 0.4148], ["N", 0.3333, 0.1667, 0.4148], ["N", 0.5, 0.5, 0.4148], ["N", 0.6667, 0.8333, 0.4148], ["N", 0.5, 0.0, 0.4148], ["N", 0.6667, 0.3333, 0.4148], ["N", 0.8333, 0.6667, 0.4148], ["N", 0.8333, 0.1667, 0.4148], ["Ga", 0.0, 0.5, 0.3735], ["Ga", 0.1667, 0.8333, 0.3735], ["Ga", 0.0, 0.0, 0.3735], ["Ga", 0.1667, 0.3333, 0.3735], ["Ga", 0.3333, 0.6667, 0.3735], ["Ga", 0.3333, 0.1667, 0.3735], ["Ga", 0.5, 0.5, 0.3735], ["Ga", 0.6667, 0.8333, 0.3735], ["Ga", 0.5, 0.0, 0.3735], ["Ga", 0.6667, 0.3333, 0.3735], ["Ga", 0.8333, 0.6667, 0.3735], ["Ga", 0.8333, 0.1667, 0.3735], ["N", 0.1667, 0.6667, 0.3599], ["N", 0.3333, 1.0, 0.3599], ["N", 0.1667, 0.1667, 0.3599], ["N", 0.3333, 0.5, 0.3599], ["N", 0.5, 0.8333, 0.3599], ["N", 0.5, 0.3333, 0.3599], ["N", 0.6667, 0.6667, 0.3599], ["N", 0.8333, 1.0, 0.3599], ["N", 0.6667, 0.1667, 0.3599], ["N", 0.8333, 0.5, 0.3599], ["N", 0.0, 0.8333, 0.3599], ["N", 1.0, 0.3333, 0.3599], ["H", 0.3333, 1.0, 0.3384], ["H", 0.1667, 0.1667, 0.3384], ["H", 0.3333, 0.5, 0.3384], ["H", 0.5, 0.8333, 0.3384], ["H", 0.6667, 0.6667, 0.3384], ["H", 0.6667, 0.1667, 0.3384], ["H", 0.8333, 0.5, 0.3384], ["H", 0.0, 0.8333, 0.3384], ["H", 1.0, 0.3333, 0.3384], ["Ga", 0.9959, 0.4985, 0.9983], ["Ga", 0.1685, 0.8302, 0.0007], ["Ga", 0.9991, 0.0039, 0.9974], ["Ga", 0.1612, 0.3418, 0.999], ["Ga", 0.3326, 0.6639, 0.0089], ["Ga", 0.3315, 0.1662, 0.9959], ["Ga", 0.5003, 0.5001, 0.9985], ["Ga", 0.6703, 0.8358, 0.9973], ["Ga", 0.4993, 0.0004, 0.999], ["Ga", 0.6681, 0.3349, 0.9996], ["Ga", 0.833, 0.666, 0.9978], ["Ga", 0.8335, 0.172, 0.9988], ["N", 0.1633, 0.6615, 0.0145], ["N", 0.3328, 0.0024, 0.0128], ["N", 0.1675, 0.1731, 0.011], ["N", 0.3342, 0.4978, 0.0144], ["N", 0.5017, 0.8333, 0.0132], ["N", 0.498, 0.3316, 0.0119], ["N", 0.6671, 0.6676, 0.0122], ["N", 0.8331, 0.0029, 0.0125], ["N", 0.6648, 0.1669, 0.0131], ["N", 0.8332, 0.502, 0.0133], ["N", 0.0, 0.8347, 0.0119], ["N", 0.9974, 0.3368, 0.0141], ["Ga", 0.1635, 0.6655, 0.0559], ["Ga", 0.3337, 0.0016, 0.0541], ["Ga", 0.167, 0.1673, 0.0533], ["Ga", 0.3335, 0.4969, 0.0558], ["Ga", 0.5033, 0.8361, 0.0553], ["Ga", 0.4993, 0.3322, 0.0537], ["Ga", 0.6671, 0.667, 0.0538], ["Ga", 0.8339, 0.0009, 0.0538], ["Ga", 0.6671, 0.1673, 0.0543], ["Ga", 0.8332, 0.5005, 0.0544], ["Ga", 0.999, 0.8336, 0.0538], ["Ga", 0.9995, 0.3338, 0.0547], ["N", 0.0, 0.5, 0.0684], ["N", 0.1667, 0.8333, 0.0684], ["N", 0.0, 0.0, 0.0684], ["N", 0.1667, 0.3333, 0.0684], ["N", 0.3333, 0.6667, 0.0684], ["N", 0.3333, 0.1667, 0.0684], ["N", 0.5, 0.5, 0.0684], ["N", 0.6667, 0.8333, 0.0684], ["N", 0.5, 0.0, 0.0684], ["N", 0.6667, 0.3333, 0.0684], ["N", 0.8333, 0.6667, 0.0684], ["N", 0.8333, 0.1667, 0.0684], ["Ga", 0.0, 0.5, 0.1098], ["Ga", 0.1667, 0.8333, 0.1098], ["Ga", 0.0, 0.0, 0.1098], ["Ga", 0.1667, 0.3333, 0.1098], ["Ga", 0.3333, 0.6667, 0.1098], ["Ga", 0.3333, 0.1667, 0.1098], ["Ga", 0.5, 0.5, 0.1098], ["Ga", 0.6667, 0.8333, 0.1098], ["Ga", 0.5, 0.0, 0.1098], ["Ga", 0.6667, 0.3333, 0.1098], ["Ga", 0.8333, 0.6667, 0.1098], ["Ga", 0.8333, 0.1667, 0.1098], ["N", 0.1667, 0.6667, 0.1233], ["N", 0.3333, 1.0, 0.1233], ["N", 0.1667, 0.1667, 0.1233], ["N", 0.3333, 0.5, 0.1233], ["N", 0.5, 0.8333, 0.1233], ["N", 0.5, 0.3333, 0.1233], ["N", 0.6667, 0.6667, 0.1233], ["N", 0.8333, 1.0, 0.1233], ["N", 0.6667, 0.1667, 0.1233], ["N", 0.8333, 0.5, 0.1233], ["N", 0.0, 0.8333, 0.1233], ["N", 1.0, 0.3333, 0.1233], ["Ga", 0.1667, 0.6667, 0.1647], ["Ga", 0.3333, 1.0, 0.1647], ["Ga", 0.1667, 0.1667, 0.1647], ["Ga", 0.3333, 0.5, 0.1647], ["Ga", 0.5, 0.8333, 0.1647], ["Ga", 0.5, 0.3333, 0.1647], ["Ga", 0.6667, 0.6667, 0.1647], ["Ga", 0.8333, 1.0, 0.1647], ["Ga", 0.6667, 0.1667, 0.1647], ["Ga", 0.8333, 0.5, 0.1647], ["Ga", 0.0, 0.8333, 0.1647], ["Ga", 1.0, 0.3333, 0.1647], ["N", 0.0, 0.5, 0.1782], ["N", 0.1667, 0.8333, 0.1782], ["N", 0.0, 0.0, 0.1782], ["N", 0.1667, 0.3333, 0.1782], ["N", 0.3333, 0.6667, 0.1782], ["N", 0.3333, 0.1667, 0.1782], ["N", 0.5, 0.5, 0.1782], ["N", 0.6667, 0.8333, 0.1782], ["N", 0.5, 0.0, 0.1782], ["N", 0.6667, 0.3333, 0.1782], ["N", 0.8333, 0.6667, 0.1782], ["N", 0.8333, 0.1667, 0.1782], ["Ga", 0.0, 0.5, 0.2196], ["Ga", 0.1667, 0.8333, 0.2196], ["Ga", 0.0, 0.0, 0.2196], ["Ga", 0.1667, 0.3333, 0.2196], ["Ga", 0.3333, 0.6667, 0.2196], ["Ga", 0.3333, 0.1667, 0.2196], ["Ga", 0.5, 0.5, 0.2196], ["Ga", 0.6667, 0.8333, 0.2196], ["Ga", 0.5, 0.0, 0.2196], ["Ga", 0.6667, 0.3333, 0.2196], ["Ga", 0.8333, 0.6667, 0.2196], ["Ga", 0.8333, 0.1667, 0.2196], ["N", 0.1667, 0.6667, 0.2331], ["N", 0.3333, 1.0, 0.2331], ["N", 0.1667, 0.1667, 0.2331], ["N", 0.3333, 0.5, 0.2331], ["N", 0.5, 0.8333, 0.2331], ["N", 0.5, 0.3333, 0.2331], ["N", 0.6667, 0.6667, 0.2331], ["N", 0.8333, 1.0, 0.2331], ["N", 0.6667, 0.1667, 0.2331], ["N", 0.8333, 0.5, 0.2331], ["N", 0.0, 0.8333, 0.2331], ["N", 1.0, 0.3333, 0.2331], ["H", 0.3333, 1.0, 0.2547], ["H", 0.1667, 0.1667, 0.2547], ["H", 0.3333, 0.5, 0.2547], ["H", 0.5, 0.8333, 0.2547], ["H", 0.6667, 0.6667, 0.2547], ["H", 0.6667, 0.1667, 0.2547], ["H", 0.8333, 0.5, 0.2547], ["H", 0.0, 0.8333, 0.2547], ["H", 1.0, 0.3333, 0.2547], ["O", 0.4009, 0.8577, 0.7554], ["O", 0.8372, 0.0504, 0.7692], ["O", 0.3202, 0.6583, 0.6344], ["Ti", 0.177, 0.6733, 0.6509], ["Nd", 0.3383, 0.5985, 0.8704], ["Ti", 0.9322, 0.8127, 0.8778], ["O", 0.5307, 0.5066, 0.7391], ["O", 0.7588, 0.7945, 0.8831], ["Nd", 0.7319, 0.3527, 0.7982], ["O", 0.0115, 0.5236, 0.6305], ["O", 0.8208, 0.0119, 0.8467], ["O", 0.0716, 0.2028, 0.8155], ["Nd", 0.3088, 0.1694, 0.7985], ["Nd", 0.5324, 0.5772, 0.7914], ["O", 0.8402, 0.1527, 0.7109], ["O", 0.0478, 0.3896, 0.7399], ["O", 0.5398, 0.0099, 0.6976], ["Nd", 0.5277, 0.3744, 0.8607], ["O", 0.436, 0.1283, 0.7598], ["O", 0.8499, 0.2018, 0.9609], ["O", 0.3199, 0.9327, 0.9108], ["O", 0.8206, 0.2071, 0.8113], ["O", 0.698, 0.6715, 0.6872], ["O", 0.1279, 0.4933, 0.6754], ["Nd", 0.1193, 0.2166, 0.8657], ["O", 0.21, 0.2622, 0.6951], ["O", 0.2381, 0.7427, 0.8474], ["Nd", 0.1225, 0.9211, 0.9349], ["Nd", 0.3952, 0.2635, 0.7264], ["Nd", 0.0077, 0.7842, 0.7116], ["O", 0.8818, 0.1922, 0.6325], ["O", 0.9546, 0.9456, 0.6275], ["O", 0.2318, 0.2448, 0.761], ["Ti", 0.8048, 0.4895, 0.9374], ["O", 0.1662, 0.4031, 0.9618], ["O", 0.5046, 0.1765, 0.8814], ["Nd", 0.6394, 0.662, 0.9282], ["Nd", 0.6741, 0.4428, 0.6632], ["Nd", 0.1118, 0.1271, 0.6546], ["O", 0.326, 0.5854, 0.7982], ["O", 0.6798, 0.8414, 0.9586], ["O", 0.8218, 0.6448, 0.9584], ["Nd", 0.8351, 0.0488, 0.9313], ["Ti", 0.2923, 0.9381, 0.7533], ["Nd", 0.9818, 0.5429, 0.8659], ["O", 0.9275, 0.9253, 0.8015], ["O", 0.5281, 0.3742, 0.8078], ["O", 0.9415, 0.5399, 0.7132], ["O", 0.0015, 0.0071, 0.9585], ["O", 0.8396, 0.3292, 0.6767], ["O", 0.5054, 0.4838, 0.635], ["O", 0.1835, 0.8009, 0.9633], ["Ti", 0.6599, 0.8067, 0.8457], ["Ti", 0.978, 0.3702, 0.6519], ["O", 0.882, 0.4071, 0.9106], ["O", 0.5244, 0.8359, 0.8557], ["Nd", 0.6998, 0.0545, 0.6642], ["O", 0.7746, 0.6769, 0.7777], ["O", 0.9554, 0.9106, 0.7433], ["O", 0.2336, 0.9298, 0.792], ["O", 0.9583, 0.7372, 0.8461], ["Ti", 0.5815, 0.659, 0.7176], ["Ti", 0.8841, 0.353, 0.7205], ["O", 0.4863, 0.0498, 0.8286], ["Nd", 0.3412, 0.4837, 0.6639], ["Ti", 0.0336, 0.4116, 0.9307], ["Ti", 0.8202, 0.811, 0.6524], ["Nd", 0.5502, 0.1539, 0.928], ["O", 0.638, 0.8199, 0.8062], ["O", 0.6782, 0.0764, 0.9045], ["O", 0.4981, 0.9809, 0.9609], ["O", 0.449, 0.6681, 0.9124], ["Nd", 0.2926, 0.3382, 0.9343], ["Ti", 0.8161, 0.8612, 0.7686], ["O", 0.1086, 0.4263, 0.8516], ["O", 0.961, 0.5258, 0.8048], ["O", 0.1821, 0.8182, 0.6319], ["O", 0.0788, 0.9899, 0.8868], ["Nd", 0.0962, 0.4203, 0.8027], ["O", 0.152, 0.3387, 0.6338], ["O", 0.6696, 0.4714, 0.912], ["O", 0.2942, 0.1299, 0.634], ["O", 0.6873, 0.8506, 0.6371], ["O", 0.9465, 0.9219, 0.6805], ["O", 0.6962, 0.327, 0.6296], ["O", 0.3335, 0.3833, 0.8858], ["O", 0.6507, 0.8061, 0.7425], ["Nd", 0.0, 0.7491, 0.7968], ["O", 0.122, 0.7537, 0.7495], ["O", 0.7497, 0.2894, 0.7473], ["O", 0.1615, 0.5577, 0.9099], ["O", 0.321, 0.1575, 0.9557], ["O", 0.825, 0.6652, 0.6345], ["Nd", 0.4011, 0.8276, 0.8102], ["O", 0.9616, 0.7139, 0.9039], ["Ti", 0.8866, 0.0767, 0.81], ["Nd", 0.3506, 0.7792, 0.9362], ["Nd", 0.2014, 0.6196, 0.7233], ["O", 0.202, 0.7623, 0.6853], ["O", 0.294, 0.1785, 0.8464], ["Nd", 0.0365, 0.1585, 0.733], ["O", 0.4897, 0.2601, 0.6842], ["O", 0.5162, 0.0097, 0.6351], ["O", 0.2431, 0.9955, 0.718], ["O", 0.4786, 0.4984, 0.9601], ["O", 0.0462, 0.2574, 0.9128], ["O", 0.9781, 0.5013, 0.9594], ["O", 0.4127, 0.6281, 0.7041], ["Nd", 0.3722, 0.0218, 0.6701], ["Nd", 0.3061, 0.9834, 0.8639], ["O", 0.7491, 0.3774, 0.8485], ["Nd", 0.6802, 0.1356, 0.858], ["Nd", 0.6373, 0.038, 0.7412], ["O", 0.5528, 0.6084, 0.8448], ["O", 0.6806, 0.3445, 0.9603]]}, "definitions": "The barrier for holes is the channel's valence edge less the insulator's, and that for electrons is the insulator's conduction edge less the channel's. By our own rule, the glass's valence edge passes over one filled level for every 20 anions, which in oxides usually puts it 0.2 to 0.7 eV under the highest, and with nitrogen can put it further. Its conduction edge passes over up to as many empty levels that are spread over fewer than ten atoms.", "run_times": ["r²SCAN and HSE06 on the channel's crystal in our DFT code (4 atoms): 11 s on 16 vCPUs (Intel Xeon).", "melt, quench and vibrations of the glass with PET-MAD, 6 runs (98 atoms): 2,067 to 2,386 s each on 4 vCPUs (AMD EPYC).", "r²SCAN relaxation of the glass in our DFT code, 6 runs (98 atoms): 191 to 723 s each on 16 vCPUs (AMD EPYC, Intel Xeon).", "levels of the glass in our DFT code, once with HSE06 and twice with dielectric-dependent PBE0, 6 runs (98 atoms): 285 to 993 s each on 16 vCPUs (AMD EPYC, Intel Xeon).", "melt and quench of the insulator on the channel with PET-MAD, 10 runs (283 atoms): 814 to 1,801 s each on 16 vCPUs (AMD EPYC, Intel Xeon).", "r²SCAN relaxation of the stack in our DFT code, 10 runs (373 atoms): 473 to 1,385 s each on 16 vCPUs (AMD EPYC, Intel Xeon)."]}